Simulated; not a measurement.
{"property": "binding energies and charge levels of a defect pair", "host": "polar orthorhombic HfO₂", "formula": "HfO2", "space_group": "Pca2_1", "defect": "Sc on a site of Hf next to Y on a site of Hf", "symbol": "Sc_Hf–Y_Hf", "method": "The defects' values and the gaps are calculated by DFT, and not measured. The main ones are the hybrid HSE06's, with PBE0's and r²SCAN's beside them where those were obtained. The program is the DFT code, a plane-wave PAW code, at 420 eV, with one mean-value k-point in each supercell. In every functional the cell is held at r²SCAN's lattice, and the host's sites and the distances between them are r²SCAN's. At each charge r²SCAN relaxed many starts in the small cell (sites, bonds made or broken, spins and random moves), and the best of those in the main cell. HSE06 then relaxed the best few at the charges that might be stable, with further starts where a carrier might settle on one atom. PBE0, whose gap is wider, relaxed HSE06's lowest states again. Charged cells have Kumagai and Oba's correction (Phys. Rev. B 89, 195205), by our own code, with the static permittivity. Band edges are the perfect crystal's in the same functional, a hybrid's from a coarse mesh plus r²SCAN's change to a fine one, and they aren't shifted to the measured gap. As a check of the size, r²SCAN's lowest structures were relaxed again in the large cell. There is no spin–orbit coupling, dispersion term or vibrational energy. Each run's spin is collinear and fixed. Open shells with no net spin were tried only on dangling bonds in a covalent crystal, or where some moments had turned over by themselves. Holes on separate anions were mostly tried only with parallel spins, so their net spin is undecided.", "known_error": "Against 60 measured levels of pairs, most of them in Si and none a deep one in an oxide, this method's HSE06 missed by 0.09 eV on average and by at most 0.42, so close levels or spins may be in the wrong order, and 14 of the 60 came out metastable or at or beyond a band's edge. Against 18 measured binding energies HSE06 missed by 0.21 eV on average and by at most 0.74, nearly always binding too strongly. Other functionals' values weren't checked against measurements. Levels in wide-gap oxides and nitrides are probably less sure, since they move with the share of exact exchange. The large cell moved about 95% of r²SCAN's levels and bindings by 0.09 eV or less, though it tends to move a layered host's further. Searching 61 defects again, with three times the random moves, found a lower state in HSE06 for 5 of them, by 0.2 to 0.5 eV, and at 7 of 183 stable charges.", "definitions": "The two parts are nearest neighbours of their kinds of site, and an interstitial lies beside its partner or on an atom beside it. A binding energy is the separate parts' energy less the pair's, so it's positive where they attract. At a fixed charge the parts share it in the cheapest way that their counted states allow, which may leave a hole (h⁺) or an electron (e⁻) to the crystal. At a given Fermi level each has its own stable charge, and electrons come and go at that level. A neutral defect is the lowest of its neutral state and its charged ones with their carriers given to the crystal, at the band's edge or self-trapped. Each charge has the lowest sites, shape and spin that were found for it, so a level may join states on unlike sites. Levels are thermodynamic. Stable charges, structures and unlabelled values are HSE06's. A level at or just beyond an edge is of a localised state, and may lie inside the real gap, above all where HSE06's is too narrow. Another functional's values are for the same charges, from its own valence band, and may lie outside its own gap. They're left out where no such state was obtained in it, or its lowest isn't counted. A state isn't counted if a carrier has over 30% of its weight spread on the far half of the atoms, so shallow, hydrogen-like levels are missing, and such a donor or acceptor shows as charged across the gap. Nor is one in which the host breaks down at an extreme charge, by joining its anions with more holes than the parts bring or by further atoms leaving their sites, though most that have a milder charge's shape do count, as do most pairs with v_O at +2. Such states weren't searched in full. A state's energy is its cell's less the perfect cell's, with its electrons exchanged at the valence band's top and no reservoir for its atoms. Its nearest atoms are in Å from its middle. An atom's moment is the spin in its share of the cell, which can be a neighbour's dangling bond's. A small v is a vacancy.", "notes_with_values_in_HSE06_unless_they_name_another_method": ["At charges of +5 and above the search is much less sure in this polar host. In HSE06, like defects in polar HfO₂ and Hf₀.₅Zr₀.₅O₂ differed there by up to 2 eV.", "Some of these results are doubtful; see the notes after them."], "band_gap_eV": {"HSE06": 6.08, "PBE0": 6.85, "r2SCAN": 4.94}, "binding_energies": {"at_fixed_charge": [{"reaction": "Sc_Hf(+1) + Y_Hf(0) → Sc_Hf–Y_Hf(+1)", "doubt": "Undecided, since in HSE06 it would move by -0.6 eV with the rearranged states that aren't counted.", "binding_eV": {"HSE06": 0.7, "r2SCAN": 0.23}}, {"reaction": "Sc_Hf(0) + Y_Hf(0) → Sc_Hf–Y_Hf(0)", "doubt": "Undecided, since in HSE06 it would move by -0.5 eV with the rearranged states that aren't counted.", "binding_eV": {"HSE06": 0.6, "PBE0": 0.6, "r2SCAN": 0.2, "r2SCAN_in_the_large_cell": 0.2}}, {"reaction": "Sc_Hf(-1) + Y_Hf(-1) → Sc_Hf–Y_Hf(-2)", "binding_eV": {"HSE06": -0.13, "PBE0": -0.13, "r2SCAN": -0.13, "r2SCAN_in_the_large_cell": -0.14}}], "by_fermi_level_in_HSE06": [{"fermi_level": "the host's own trapped hole's", "reaction": "Sc_Hf(+1) + Y_Hf(+1) + e⁻ → Sc_Hf–Y_Hf(+1)", "doubt": "Undecided, since in HSE06 it would move by -1.5 eV with the rearranged states that aren't counted.", "binding_eV": {"HSE06": 0.55}}, {"fermi_level": "mid-gap", "reaction": "Sc_Hf(-1) + Y_Hf(-1) → Sc_Hf–Y_Hf(-2)", "binding_eV": {"HSE06": -0.13}}, {"fermi_level": "the conduction band's bottom", "reaction": "Sc_Hf(-1) + Y_Hf(-1) → Sc_Hf–Y_Hf(-2)", "binding_eV": {"HSE06": -0.13}}], "between_neutral_defects_in_HSE06": {"binding_eV": {"HSE06": 0.6}, "with_their_carriers_in_the_crystal": []}}, "stable_charges_in_HSE06": [1, 0, -2], "charge_transition_levels": [{"transition": "(+1/0)", "above_valence_band_eV": {"HSE06": 0.6, "r2SCAN": -0.08}, "below_conduction_band_in_HSE06_eV": 5.48}, {"transition": "(0/-2)", "above_valence_band_eV": {"HSE06": 1.02, "PBE0": 1.4, "r2SCAN": 0.21, "r2SCAN_in_the_large_cell": 0.22}, "below_conduction_band_in_HSE06_eV": 5.07}], "levels_of_metastable_charges_between": [{"transition": "(0/-1)", "above_valence_band_eV": {"HSE06": 1.1, "r2SCAN": 0.1}, "below_conduction_band_in_HSE06_eV": 4.99}, {"transition": "(-1/-2)", "above_valence_band_eV": {"HSE06": 0.94, "r2SCAN": 0.32}, "below_conduction_band_in_HSE06_eV": 5.15}], "parts_alone": {"Sc_Hf": {"stable_charges_in_HSE06": [1, 0, -1], "charge_transition_levels": [{"transition": "(+1/0)", "above_valence_band_eV": {"HSE06": 0.51, "PBE0": 0.89, "r2SCAN": -0.1, "r2SCAN_in_the_large_cell": -0.1}, "below_conduction_band_in_HSE06_eV": 5.58}, {"transition": "(0/-1)", "above_valence_band_eV": {"HSE06": 0.71, "PBE0": 1.1, "r2SCAN": 0.07, "r2SCAN_in_the_large_cell": 0.08}, "below_conduction_band_in_HSE06_eV": 5.37}]}, "Y_Hf": {"stable_charges_in_HSE06": [1, 0, -1], "charge_transition_levels": [{"transition": "(+1/0)", "above_valence_band_eV": {"HSE06": 0.45, "PBE0": 0.83, "r2SCAN": -0.12, "r2SCAN_in_the_large_cell": -0.1}, "below_conduction_band_in_HSE06_eV": 5.64}, {"transition": "(0/-1)", "above_valence_band_eV": {"HSE06": 0.59, "PBE0": 0.96, "r2SCAN": 0.01, "r2SCAN_in_the_large_cell": 0.03}, "below_conduction_band_in_HSE06_eV": 5.5}]}}, "states": [{"method": "HSE06", "charge": 1, "stable_for_fermi_levels_eV": [0.0, 0.6], "net_spin_μB": 1, "structure": "One O lies between the sites, with 1 O at 1.45 Å and 3 Hf at 2.11 to 2.51 Å. One Sc lies on a 7-fold site of Hf, with 6 O at 2.02 to 2.23 Å. One Y lies on a 7-fold site of Hf, with 8 O at 2.14 to 3.04 Å. A 3-fold site of O is empty, 1.19 Å from the O, 2.37 Å from the Sc and 4.32 Å from the Y. Its largest moments, in μB, are 0.79 on O and 0.13 on O.", "energy_eV": {"HSE06": 25460.927}, "of_which_Kumagai_Oba_correction_eV": -0.134, "nearest_atoms": ["O -0.12 1.20 1.80", "Sc -1.09 -0.04 -1.31", "Y 1.61 -2.26 -1.15", "O 0.72 1.22 2.98", "O -1.70 1.79 -1.89", "O 0.07 -1.21 -2.53", "O -2.37 -0.88 0.08", "O -2.59 -0.94 -2.48", "Hf 1.54 -0.01 1.33", "O 0.76 -4.05 -1.95", "O 0.21 -0.97 0.13", "Hf -1.35 2.96 1.50", "O 0.71 1.17 -1.80", "O 3.50 -3.27 -1.94", "O 2.25 -3.20 0.84", "O 2.77 -0.75 -2.44", "O 3.01 -0.89 0.14", "O -1.83 1.89 3.35", "O -2.82 1.75 0.65", "Hf -0.99 0.09 3.88", "O 0.19 -1.27 2.65", "O 2.20 1.76 0.59", "O 0.25 3.73 0.16", "O 0.12 3.83 2.70"], "next_state_found": {"method": "HSE06", "higher_by_eV": {"HSE06": 0.39}, "net_spin_μB": 1, "structure": "One Sc lies on a 7-fold site of Hf, with 7 O at 1.98 to 2.29 Å. One Y lies on a 7-fold site of Hf, with 8 O at 2.15 to 2.94 Å. Those two atoms are 3.61 Å apart. Of the host's other atoms, these have drawn together: O–O from 2.52 to 1.46 Å. Of the host's other atoms, these have drawn apart: O–Hf from 2.03 to 2.70 Å. Its largest moments, in μB, are 0.83 on O."}}, {"method": "HSE06", "charge": 0, "stable_for_fermi_levels_eV": [0.6, 1.02], "net_spin_μB": 0, "structure": "One O lies between the sites, with 1 O at 1.45 Å and 3 Hf at 2.12 to 2.51 Å. One Sc lies on a 7-fold site of Hf, with 6 O at 2.03 to 2.17 Å. One Y lies on a 7-fold site of Hf, with 8 O at 2.14 to 3.04 Å. A 3-fold site of O is empty, 1.18 Å from the O, 2.34 Å from the Sc and 4.33 Å from the Y.", "energy_eV": {"HSE06": 25461.529}, "of_which_Kumagai_Oba_correction_eV": 0, "nearest_atoms": ["O -0.14 1.17 1.81", "Sc -1.03 0.01 -1.33", "Y 1.60 -2.28 -1.14", "O 0.70 1.20 2.98", "O -1.83 1.80 -1.88", "O 0.05 -1.26 -2.50", "Hf 1.52 -0.04 1.33", "O -2.37 -0.87 0.08", "O 0.75 -4.07 -1.94", "O -2.59 -0.94 -2.48", "O 0.19 -1.00 0.14", "O 0.77 1.10 -1.84", "Hf -1.38 2.94 1.51", "O 3.48 -3.30 -1.94", "O 2.23 -3.22 0.85", "O 2.80 -0.81 -2.45", "O 3.00 -0.91 0.14", "O -1.85 1.88 3.35", "Hf -1.01 0.07 3.89", "O -2.85 1.74 0.67", "O 0.17 -1.29 2.66", "O 2.18 1.74 0.63", "O 0.22 3.68 0.15", "O 0.11 3.81 2.70"], "next_state_found": {"method": "HSE06", "higher_by_eV": {"HSE06": 0.33}, "net_spin_μB": 0, "structure": "One Sc lies on a 7-fold site of Hf, with 7 O at 1.98 to 2.20 Å. One Y lies on a 7-fold site of Hf, with 8 O at 2.16 to 2.95 Å. Those two atoms are 3.60 Å apart. Of the host's other atoms, these have drawn together: O–O from 2.52 to 1.46 Å. Of the host's other atoms, these have drawn apart: O–Hf from 2.03 to 2.72 Å."}}, {"method": "HSE06", "charge": -1, "stable_for_fermi_levels_eV": null, "net_spin_μB": 1, "structure": "One Y lies on a 7-fold site of Hf, with 7 O at 2.14 to 2.43 Å. One Sc lies on a 7-fold site of Hf, with 7 O at 2.05 to 2.30 Å. Those two atoms are 3.88 Å apart. Its largest moments, in μB, are 0.61 on O and 0.34 on O.", "energy_eV": {"HSE06": 25462.628}, "of_which_Kumagai_Oba_correction_eV": 0.29}, {"method": "HSE06", "charge": -2, "stable_for_fermi_levels_eV": [1.02, 6.08], "net_spin_μB": 0, "structure": "One Sc lies on a 7-fold site of Hf, with 7 O at 2.07 to 2.35 Å. One Y lies on a 7-fold site of Hf, with 7 O at 2.15 to 2.33 Å. Those two atoms are 3.86 Å apart.", "energy_eV": {"HSE06": 25463.565}, "of_which_Kumagai_Oba_correction_eV": 0.718, "nearest_atoms": ["Sc 1.47 -0.01 -1.25", "Y -1.47 0.01 1.25", "O 0.57 1.68 -2.03", "O 0.11 -1.08 -0.06", "O -0.60 1.81 0.48", "O 2.00 0.99 0.59", "O 3.22 1.00 -2.02", "O 2.53 -1.41 -2.56", "O -0.04 -1.06 2.57", "O 2.72 -1.39 0.00", "O -3.33 1.03 0.46", "O -2.08 1.00 3.22", "O -2.65 -1.45 -0.06", "O -2.77 -1.42 2.56", "O -0.16 -1.04 -2.59"], "next_state_found": {"method": "HSE06", "higher_by_eV": {"HSE06": 0.03}, "net_spin_μB": 0, "structure": "One Sc lies on a 7-fold site of Hf, with 7 O at 2.00 to 2.35 Å. One Y lies on a 7-fold site of Hf, with 7 O at 2.15 to 2.37 Å. Those two atoms are 3.65 Å apart."}}], "search": {"charges_tried": [-8, -7, -6, -5, -4, -3, -2, -1, 0, 1, 2], "r2SCAN_relaxations_in_the_small_cell": 611, "r2SCAN_relaxations_in_the_main_cell": 82, "HSE06_relaxations": 66}, "host_crystal": {"lattice": "relaxed in r²SCAN", "primitive_cell_Å": ["0.0000 5.0304 0.0000", "0.0000 0.0000 5.0591", "5.2463 0.0000 0.0000"], "atoms_Å": ["Hf 0.1704 1.1720 0.0018", "Hf 5.0759 3.8585 2.5313", "Hf 2.4527 1.1720 2.5313", "Hf 2.7936 3.8585 0.0018", "O 0.6975 2.1630 1.8247", "O 4.5489 2.8675 4.3542", "O 1.9257 2.1630 4.3542", "O 3.3206 2.8675 1.8247", "O 1.2181 4.8348 3.7957", "O 4.0283 0.1956 1.2662", "O 1.4051 4.8348 1.2662", "O 3.8412 0.1956 3.7957"], "static_permittivity_in_r2SCAN_xx_yy_zz": [19.2, 23.7, 22.0], "supercells": {"small": {"atoms": 96, "nearest_image_Å": 10.5}, "main": {"atoms": 144, "nearest_image_Å": 12.4, "matrix": [[-2, 1, -1], [1, -2, -1], [-1, -2, 1]], "k_point": [0.188, 0.187, -0.25]}, "large": {"atoms": 312, "nearest_image_Å": 16}}}, "notes_on_the_results": {"notes_with_values_in_HSE06_unless_they_name_another_method": ["In HSE06 this host's cell holds several electrons about 0.5 eV under the conduction band even around isovalent Zr, so a level within 0.7 eV of that band may be partly the host's own.", "Sc_Hf–Y_Hf(+1) has more of the host's atoms off their sites than at -2, so its further carriers may be held by the rearranged host as much as by the defect.", "Sc_Hf–Y_Hf(+1) wasn't searched in full, and its shape wasn't carried to further charges.", "Sc_Hf–Y_Hf(0) has more of the host's atoms off their sites than at -2, so its further carriers may be held by the rearranged host as much as by the defect.", "As the cell gives it, Sc_Hf–Y_Hf would also take the charge -6 within 0.7 eV of the conduction band. That isn't counted, as those electrons may be the host's own, and so may those of any level as near to that band.", "As the cell gives it, Sc_Hf would also take the charge -5 within 0.7 eV of the conduction band. That isn't counted, as those electrons may be the host's own, and so may those of any level as near to that band.", "Sc_Hf(+1) has a state in which atoms of the host have joined or left their sites to take the further holes, which isn't counted. It would lie under the less positive charges for a Fermi level below 0.88 eV. The state that is given lies 0.53 eV above it.", "Sc_Hf(+2) has a state in which atoms of the host have joined or left their sites to take the further holes, which isn't counted. It would lie under the less positive charges for a Fermi level below 0.80 eV.", "As the cell gives it, Y_Hf would also take the charge -5 within 0.7 eV of the conduction band. That isn't counted, as those electrons may be the host's own, and so may those of any level as near to that band.", "Y_Hf(+1) has a state in which atoms of the host have joined or left their sites to take the further holes, which isn't counted. It would lie under the less positive charges for a Fermi level below 0.81 eV. The state that is given lies 0.58 eV above it.", "Y_Hf(+2) has a state in which atoms of the host have joined or left their sites to take the further holes, which isn't counted. It would lie under the less positive charges for a Fermi level below 0.64 eV.", "In HSE06 the host traps a hole by itself, 0.30 eV from the band's edge, so a further one that a defect holds no more than 0.05 eV deeper isn't counted."]}, "run_times": ["search of many r²SCAN relaxations, four at a time, in the small cell, 13 runs (96 atoms): 1,875 to 3,629 s each on 16 vCPUs (AMD EPYC).", "r²SCAN relaxation, in the main cell, 83 runs: 74 to 676 s each on 8 vCPUs (AMD EPYC).", "HSE06 band edges, in the primitive cell (12 atoms): 27 s on 32 vCPUs (AMD EPYC).", "r²SCAN band edges, in the primitive cell, 2 runs (12 atoms): 8 to 29 s each on 32 vCPUs (AMD EPYC).", "HSE06 relaxation, in the main cell, 67 runs: 7 to 39 s each on one H100.", "r²SCAN relaxation, in the large cell, 5 runs: 5 to 25 s each on one H100.", "PBE0 relaxation, in the main cell, 5 runs: 6 to 12 s each on one H100.", "PBE0 band edges, in the primitive cell (12 atoms): 25 s on 32 vCPUs (AMD EPYC)."]}